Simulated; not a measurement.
{"formula": "C6H15NO2", "space_group": "P-1", "property": "band gap", "method": {"name": "HSE06, without phonons or spin–orbit coupling, but for the values that name the coupling", "program": "dft", "known_error": "In our tests on crystals of molecules or rare-gas atoms, HSE06's gap was 2 to 4.6 eV narrower than our G₀W₀'s and 3.8 narrower than one measured band gap, though 0.3 above one edge of absorption."}, "notes": ["Coordinates of k are in the reciprocal axes of the conventional cell."], "values": {"band_gap_eV": 6.78, "gap_type": "indirect", "valence_top_at": "zone-boundary point k = (0.5, −0.5, 0)", "conduction_bottom_at": "Γ", "least_direct_gap_eV": 6.9, "least_direct_gap_at": "Γ", "band_gap_with_spin_orbit_eV": 6.78}, "structure": {"cell": {"a": 6.425, "b": 6.79, "c": 9.285, "alpha": 106.2, "beta": 89.69, "gamma": 98.5}, "sites": [["C", "2i", 0.0144, 0.2499, 0.3593], ["C", "2i", 0.1823, 0.7155, 0.2294], ["C", "2i", 0.2116, 0.8434, 0.6936], ["C", "2i", 0.2321, 0.9233, 0.8641], ["C", "2i", 0.2911, 0.5681, 0.1106], ["C", "2i", 0.3619, 0.6883, 0.6334], ["H", "2i", 0.0291, 0.2969, 0.4819], ["H", "2i", 0.0591, 0.387, 0.3206], ["H", "2i", 0.1209, 0.1379, 0.3153], ["H", "2i", 0.1342, 0.044, 0.9065], ["H", "2i", 0.1687, 0.1359, 0.6742], ["H", "2i", 0.1894, 0.49, 0.0113], ["H", "2i", 0.1824, 0.7953, 0.9123], ["H", "2i", 0.2562, 0.9756, 0.5153], ["H", "2i", 0.4359, 0.6497, 0.0796], ["H", "2i", 0.3508, 0.6345, 0.511], ["H", "2i", 0.32, 0.5547, 0.6771], ["H", "2i", 0.4264, 0.0925, 0.6614], ["H", "2i", 0.3957, -0.0126, 0.9002], ["H", "2i", 0.3367, 0.4501, 0.1588], ["H", "2i", 0.4756, 0.2419, 0.3315], ["O", "2i", 0.0152, 0.3123, 0.7705], ["O", "2i", 0.3002, 0.858, 0.3258], ["N", "2i", 0.2694, 0.0265, 0.6321]], "relaxed_in": "r²SCAN+rVV10", "starting_structure": "a measured one from the Crystallography Open Database"}, "ground_state": {"method": "r²SCAN+rVV10", "program": "dft", "energy_above_hull_meV_per_atom": 46, "band_gap_eV": 5.47, "magnetic_order": "none"}, "notes_on_the_results": {"notes": ["Spin–orbit coupling doesn't change the gap in r²SCAN on this structure, and so is taken not to change HSE06's.", "The remaining notes are on the crystal's structure and ground state.", "Its volume ends 9% smaller than in the measured structure from which it began. The calculation leaves out thermal and zero-point expansion."]}, "run_times": {"this_property": ["HSE06 single point with band energies (48 atoms, 18 k-points, bands at 7 k-points): 18 s on 16 vCPUs (AMD EPYC).", "r²SCAN single point, 2 runs (48 atoms): 5 s (24 k-points) and 15 s (120 k-points) on 16 vCPUs (AMD EPYC).", "r²SCAN single point with band energies, 2 runs (48 atoms, 24 k-points): 13 s (bands at 76 k-points) and 15 s (bands at 106 k-points) on 16 vCPUs (AMD EPYC).", "r²SCAN+SOC single point with band energies (48 atoms, 24 k-points, with a search for the band edges over many further k-points): 16 s on 16 vCPUs (AMD EPYC).", "Together these used 22 vCPU-minutes.", "Of these, the runs added for a study of the band edges with spin–orbit coupling (methods run: r²SCAN, r²SCAN+SOC) used 17 vCPU-minutes.", "A calculation may also rest on runs that weren't added for it."]}}